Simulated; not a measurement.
{"formula": "SnO2", "space_group": "P4_2/mnm", "property": "a first look at the phonon spectrum and its stability", "method": {"name": "harmonic phonons in a learned potential, starting from the crystal as relaxed in r²SCAN", "program": "the learned potential PET-OMAD", "settings": {"potential": "PET-OMAD"}, "run_in": "PET-OMAD", "by_quantity": ["standard entropy: PET-OMAD, harmonic, on a structure that the potential relaxed and DFT didn't, at 298 K", "heat capacity: PET-OMAD, harmonic, at constant volume, on a structure that the potential relaxed and DFT didn't, at 298 K", "highest phonon at Γ without LO–TO splitting: PET-OMAD, harmonic, on a structure that the potential relaxed and DFT didn't"], "in_general": "The potential, and not DFT, relaxes the crystal. Force constants come from moving each atom in a supercell. A potential has no electric fields or spins, so the LO–TO splitting is missing. In PET-MAD, 14 of 217 non-magnetic crystals known at room temperature have imaginary modes, and nine in ten of the stable ones' entropies lie within 8% of measured ones (CRC Handbook; Robie and Hemingway, 1995). The potential gives the forces, and no DFT is run. Our own scripts relax the crystal, and find the force constants and frequencies at the calculated wavevectors. phonopy interpolates, and the scripts sum over its modes."}, "notes": ["Dispersion: every mode's frequency in cm⁻¹ along three lines from Γ, in the reciprocal axes of the conventional cell, up to the wave that doubles the primitive cell. A point with * is interpolated."], "structure": {"cell": {"a": 4.76, "c": 3.201}, "sites": [["Sn", "2a", 0, 0, 0], ["O", "4f", 0.3059, 0.3059, 0]], "relaxed_in": "r²SCAN", "starting_structure": "a measured one from the Crystallography Open Database"}, "values": {"has_no_imaginary_phonon_by_a_learned_potential": true, "lowest_optical_phonon_at_Γ_(negative_if_imaginary)_by_a_learned_potential_in_cm⁻¹": 53, "highest_phonon_at_Γ_without_the_LO_shift_by_a_learned_potential_in_cm⁻¹": 724, "lowest_phonon_among_the_waves_that_double_the_cell_(negative_if_imaginary)_by_a_learned_potential_in_cm⁻¹": 75, "most_imaginary_phonon_(negative_or_0_if_there_is_none)_by_a_learned_potential_in_cm⁻¹": 0, "top_of_the_phonon_spectrum_by_a_learned_potential_in_cm⁻¹": 730, "mean_phonon_frequency_by_a_learned_potential_in_cm⁻¹": 364, "ratio_of_the_lowest_phonon_gap's_upper_edge_to_its_lower_(1_if_there_is_no_gap)_by_a_learned_potential": 1.34, "zero-point_energy_by_a_learned_potential_in_meV_per_atom": 67.7, "vibrational_entropy_at_298_K_by_a_learned_potential_in_J/(K·mol_of_atoms)": 19.0, "harmonic_heat_capacity_at_298_K_by_a_learned_potential_in_J/(K·mol_of_atoms)": 18.9}, "notes_on_the_results": {"notes": ["Harmonic phonons in the learned potential PET-OMAD, which learned PBEsol, from moving each atom in a supercell at least 13 Å across. The potential itself relaxed the crystal, to 12.18 Å³ per atom, and every value here is for that structure, which DFT didn't relax. The potential has no electric fields, so a polar insulator's LO–TO splitting is missing, and the top of its spectrum may be too low.", "Stability: no mode is imaginary at the wavevectors that were calculated, and the interpolation finds none between them, though it can miss a weak instability to a uniform strain.", "At Γ the optical modes are at 53, 142, 219 (×2), 267 (×2), 317, 453, 453 (×2), 547, 576 (×2), 601 and 724 cm⁻¹. The whole spectrum's top is 730 cm⁻¹.", "On the zone's boundary, where a wave doubles the cell, the lowest mode at each point is 75 cm⁻¹ at M, 85 cm⁻¹ at A, 106 cm⁻¹ at X, 119 cm⁻¹ at R and 127 cm⁻¹ at Z. The softest has 90% of its kinetic energy on Sn and 10% on O, and moves the atoms mostly perpendicular to c. Sn moves furthest.", "Branches, with each element's share of their kinetic energy: 10 from 0 to 326 cm⁻¹ (56% Sn, 44% O); 8 from 436 to 730 cm⁻¹ (96% O). The gap between them is 110 cm⁻¹ wide, and the frequency of its upper edge is 1.34 times that of its lower edge.", "The mean frequency is 364 cm⁻¹. By element it is 204 for Sn and 444 for O. At 298 K the root-mean-square displacement along one axis, averaged over all directions, is 0.057 Å for Sn and 0.081 Å for O.", "The zero-point energy is 67.7 meV per atom, and the vibrational free energy, with it, is 42 meV per atom at 298 K, −43 at 600 K and −210 at 1000 K. At 298 K the entropy is 19.0 and the heat capacity at constant volume 18.9 J/(K·mol of atoms), which is 76% of 3R. These leave out anharmonicity, thermal expansion and any part of the electrons or spins.", "Along (ζ, 0, 0), ζ = 0: 0 (×3), 53, 142, 219 (×2), 267 (×2), 317, 453, 453 (×2), 547, 576 (×2), 601, 724; ζ = 1/8*: 24, 45, 46, 72, 141, 222, 236, 263, 268, 319, 443, 453, 466, 545, 570, 578, 624, 725; ζ = 1/4*: 51, 88, 93, 108, 135, 222, 238, 251, 289, 323, 437, 451, 481, 540, 569, 582, 665, 728; ζ = 3/8*: 81, 124, 125, 137, 141, 208, 223, 235, 309, 325, 437, 447, 498, 530, 573, 583, 704, 730; ζ = 1/2: 106 (×2), 147 (×2), 179 (×2), 220 (×2), 320 (×2), 442 (×2), 515 (×2), 579 (×2), 725 (×2).", "Along (ζ, ζ, 0), ζ = 0: as above; ζ = 1/8*: 19, 33, 86, 86, 139, 220, 235, 262, 279, 321, 439, 454, 471, 544, 571, 576, 642, 726; ζ = 1/4*: 43, 71, 131, 136, 152, 191, 222, 253, 312, 325, 437, 456, 488, 533, 576, 576, 703, 725; ζ = 3/8*: 66, 102, 120, 122, 176, 191, 226, 240, 318, 326, 448, 457, 500, 516, 578, 579, 713, 723; ζ = 1/2: 75 (×2), 115 (×2), 198 (×2), 228 (×2), 326 (×2), 458 (×2), 504 (×2), 579 (×2), 711 (×2).", "Along (0, 0, ζ), ζ = 0: as above; ζ = 1/8*: 63 (×2), 89, 113, 171, 219 (×2), 259 (×2), 312, 470 (×2), 536, 549, 575 (×2), 613, 721; ζ = 1/4: 85 (×2), 135, 184, 210 (×2), 231, 245 (×2), 296, 500 (×2), 557, 564 (×2), 608, 647, 711; ζ = 3/8*: 101 (×2), 182, 193 (×2), 239 (×2), 240, 270, 280, 522 (×2), 554 (×2), 564, 609, 653, 696; ζ = 1/2: 127 (×2), 178 (×2), 232 (×2), 241 (×2), 285 (×2), 531 (×2), 552 (×2), 576 (×2), 674 (×2)."]}, "run_times": {"this_calculation": ["The learned potential PET-OMAD, relaxation, and finite-displacement phonons in a supercell (192 atoms, 36 displacements): 24 s on 4 vCPUs (AMD EPYC).", "phonopy, phonon spectrum and thermal properties from given force constants (6 atoms): 1 s on 4 vCPUs (AMD EPYC).", "phonopy, phonon dispersion from given force constants (6 atoms): 1 s on 4 vCPUs (AMD EPYC).", "Together these used 1.7 vCPU-minutes."]}}